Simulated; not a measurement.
{"formula": "C6H6AgN3O5", "space_group": "P-1", "property": "refractive index and optical absorption", "method": {"name": "r²SCAN+rVV10 by independent particles, moved to HSE06's gap, without excitons, local fields, phonons or spin–orbit coupling", "program": "dft", "known_error": "In our tests on three crystals of molecules or rare-gas atoms the refractive index was 6 to 9% too high, partly because their relaxed cells are denser than the measured ones."}, "notes": ["Local fields, which are strong in a molecule or a molecular ion, would lower the index most along its bonds, and can halve the birefringence, though they hardly changed a carbonate's.", "The onsets rest on HSE06's gap, which is too narrow in such crystals, and leave out excitons, which lower a real edge and so take back much of that error, or reverse it. In our two tests, that gap lay 0.3 and 0.4 eV above the measured edge of absorption.", "Coordinates of k are in the reciprocal axes of the conventional cell.", "The remaining notes are on the crystal's structure and ground state.", "r²SCAN+rVV10 puts Cu's and Ag's filled d levels too high, so such a compound's gap is typically 0.6 to 1.1 eV too narrow, and can close."], "values": {"refractive_index_at_long_wavelengths": 1.83, "electronic_permittivity": 3.35, "refractive_index_at_589_nm": 1.88, "refractive_index_at_589_nm_by_polarisation": {"at 25° from a": 1.57, "at 24° from c": 2.0, "at 26° from b": 2.04}, "birefringence_at_long_wavelengths": 0.419, "birefringence_at_589_nm": 0.464, "abbe_number": 21, "onset_of_direct_absorption_at_1_per_μm_eV": 3.65, "onset_above_band_gap_eV": 0.51, "onset_of_direct_absorption_at_10_per_μm_eV": 4.37, "direct_absorption_at_589_nm_per_μm": 0, "efficiency_of_an_ideal_solar_cell_0.5_μm_thick_by_direct_absorption_percent": 0.9}, "structure": {"cell": {"a": 3.407, "b": 10.457, "c": 11.298, "alpha": 80.94, "beta": 86.51, "gamma": 85.05}, "sites": [["Ag", "2i", 0.0217, 0.415, 0.1082], ["C", "2i", 0.0357, 0.0238, 0.7062], ["C", "2i", 0.0888, 1.004, 0.1758], ["C", "2i", 0.2065, 0.7525, 0.3053], ["C", "2i", 0.2717, 0.9019, 0.1216], ["C", "2i", 0.3393, 0.7775, 0.1828], ["C", "2i", 0.4467, 0.3241, 0.8814], ["O", "2i", 0.1155, 0.3638, 0.3787], ["O", "2i", 0.3384, 0.2885, 0.989], ["O", "2i", 0.3862, 0.4366, 0.8217], ["O", "2i", 0.4294, 0.1762, 0.4378], ["O", "2i", 0.4552, 0.26, 0.2497], ["N", "2i", 0.0208, 0.8545, 0.3536], ["N", "2i", 0.2497, 0.6394, 0.3768], ["N", "2i", 0.3328, 0.2677, 0.3547], ["H", "2i", 0.0469, 0.1021, 0.1284], ["H", "2i", 0.1051, 0.1641, 0.5599], ["H", "2i", 0.1216, 0.63, 0.4612], ["H", "2i", 0.1908, 0.9535, 0.6557], ["H", "2i", 0.3505, 0.5608, 0.3383], ["H", "2i", 0.3689, 0.9161, 0.0279]], "relaxed_in": "r²SCAN+rVV10", "starting_structure": "a measured one from the Crystallography Open Database"}, "ground_state": {"method": "r²SCAN+rVV10", "program": "dft", "energy_above_hull_meV_per_atom": 344, "magnetic_order": "none"}, "notes_on_the_results": {"notes": ["Every transition is moved up by 1.23 eV, which makes the least direct gap 3.24 eV, as in HSE06. The band gap in HSE06 is 3.14 eV, and without phonons nothing is absorbed between the two.", "The transition across r²SCAN+rVV10's least direct gap, at the zone-boundary point k = (0.5, 0.5, 0.5), is forbidden or nearly so: its Kane energy 2|p|²/m is under 0.01 eV. The first transition at that point whose mean Kane energy is 1 eV or more lies 2.77 eV higher.", "Direct absorption that is under 1 per μm, but can still matter in a thick piece, begins at the least direct gap of 3.24 eV.", "Some polarisation reaches 1 per μm at 3.41 eV, and at 4.04 eV all of them do, a spread of 0.63 eV. The first polarisation lies at 49° from b and the last at 25° from a, 73° apart. In between, the strongest absorption falls back to 0.70 per μm, at 3.56 eV.", "Up to 10 eV, the mean ε₂, smoothed by 0.1 eV, has 5 peaks, of which the lowest in energy and the most prominent are 3.9 at 4.5 eV, 2.9 at 5.9 eV, 4.2 at 6.8 eV and 1.5 at 9.5 eV.", "Sunlight (AM1.5G) offers 1.2 mA/cm² above the band gap of 3.14 eV, of which a film 500 nm thick on a mirror, with no reflection at its front, absorbs 0.4 by direct transitions. With only the radiative loss of a perfect absorber with that gap, a film's efficiency would be 0.9%."]}, "run_times": {"this_property": ["HSE06 single point with band energies (42 atoms, 24 k-points, bands at 4 k-points): 50 s on 16 vCPUs (AMD EPYC).", "r²SCAN+rVV10 single point with independent-particle optics (42 atoms, 48 k-points, 193 bands, k·p interpolation between the k-points): 62 s on 16 vCPUs (AMD EPYC).", "r²SCAN+rVV10 single point with independent-particle optics (42 atoms, 48 k-points, 1 k-point for the optics, 54 empty bands): 30 s on 16 vCPUs (AMD EPYC).", "Together these used 38 vCPU-minutes."]}}